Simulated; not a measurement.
{"formula": "Cs3Ho2YS6", "space_group": "C2/m", "property": "effective masses", "method": {"name": "r²SCAN+rVV10 without spin–orbit coupling or phonons, as the bare bands' conductivity masses, averaged over each edge's carriers at 300 K", "program": "Our DFT code and BoltzTraP2 26.3.1", "known_error": "We have no test with 4f electrons in the core, and in our tests against HSE06 with spin–orbit coupling, r²SCAN's mean masses were 8% off for the electrons of 12 semiconductors and 13% off for the holes of nine, which were mostly too light."}, "notes": ["A carrier's mass is the harmonic mean over directions.", "The distance to the next band is the least at one k-point, among the states within 0.1 eV of the edge.", "Real 4f levels, which are left out, can lie within the gap, and then take the place of a band edge.", "Spin–orbit coupling splits a degenerate valence top, and can make the holes' density-of-states mass lighter.", "Coordinates of k are in the reciprocal axes of the conventional cell.", "The remaining notes are on the crystal's structure and ground state.", "Ho is calculated as trivalent, with its 4f electrons held in the core, so their moment and levels are left out. Its PAW file is pslibrary's, regenerated with an added f projector that was set by agreement with VASP.", "The gap in r²SCAN+rVV10 is usually too narrow, but the 4f levels that are left out, above all Pr's and Tb's, can really lie inside a wide gap, and make the real one narrower still."], "caution": "Some of these results are doubtful; see the notes after them.", "structure": {"cell": {"a": 7.002, "b": 12.127, "c": 8.349, "beta": 106.24}, "sites": [["Cs", "2a", 0, 0, 0], ["Cs", "4g", 0, 0.3336, 0], ["Ho", "4h", 0, 0.1667, 0.5], ["Y", "2d", 0, 0.5, 0.5], ["S", "4i", 0.2258, 0, 0.6824], ["S", "8j", 0.2284, 0.3325, 0.6825]], "relaxed_in": "r²SCAN+rVV10", "starting_structure": "a calculated one from the Alexandria database"}, "values": {"electron_mass_mₑ": 0.47, "electron_masses_by_direction_mₑ": {"along a": 0.44, "along b": 0.44, "normal to the ab plane": 0.56}, "electron_density_of_states_mass_mₑ": 1.2, "effective_density_of_conduction_states_at_300_K_per_cm3": 3.1e+19, "conduction_bottom_at": "zone-boundary point k = (0.5, 0.5, −0.5)", "distance_to_the_next_conduction_band_eV": 0.59, "hole_mass_mₑ": 0.99, "hole_masses_by_direction_mₑ": {"along b": 0.71, "along a": 0.71, "normal to the ab plane": 4.8}, "hole_density_of_states_mass_mₑ": 1.9, "effective_density_of_valence_states_at_300_K_per_cm3": 6.6e+19, "valence_top_at": "Γ", "distance_to_the_next_valence_band_eV": 0.0}, "ground_state": {"method": "r²SCAN+rVV10", "program": "our DFT code", "energy_above_hull_meV_per_atom": 3, "magnetic_order_without_4f_moments": "none"}, "notes_on_the_results": {"notes": ["Two bands meet at the valence top, to within 5 meV.", "HSE06 puts the conduction bottom at zone-boundary point k = (0, 1, 0), so the electrons' masses may differ from these."]}, "run_times": {"this_property": ["Our DFT code, r²SCAN+rVV10 single point with band energies, 6 runs (12 atoms, 30 k-points): from 9 s (bands at 55 k-points) to 49 s (bands at 293 k-points) on 16 vCPUs (Intel Xeon), summing to 2.6 min.", "BoltzTraP2, band interpolation and Boltzmann transport (12 atoms, 6 bands, 605 irreducible k-points): 25 s on 4 vCPUs (AMD EPYC).", "Together these used 43 vCPU-minutes."]}}